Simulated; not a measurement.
{"formula": "Cs2KMoF6", "space_group": "Fm-3m", "property": "magnetic ordering temperature, exchange couplings and magnons", "method": {"name": "r²SCAN+U (U = 2.7 eV on Mo) fit to collinear orders' energies, with a classical Monte Carlo", "program": "The DFT code and UppASD 6.0.2", "known_error": "On oxides and fluorides with a U it was mostly too low, and came within a quarter of the measured ordering temperature for 7 of 9 in our first test but only 1 of 11 in a second, where it gave 0.1 to 2 times the measured one, and it was far too high for a ferromagnetic iodide."}, "notes": ["These values belong to the calculated collinear order, which may well not be the real one, and another order would have others.", "The couplings are from the energies of collinear orders, with the relaxed crystal held. 10 runs were made, in cells of up to 40 atoms. The k-meshes have 12 to 36 points.", "The model leaves out anisotropy, which can hold a collinear order against a small gain.", "The Curie–Weiss temperature is much rougher than an ordering temperature, and can have the wrong sign where couplings compete.", "A coupling's neighbours are the number of such pairs that an atom of its first site has, on average.", "With the same couplings, quantum spins S would have mean-field and Curie–Weiss temperatures (S + 1)/S times as large as these classical ones.", "With a U the couplings and magnons may still be too strong. Classical spins order too low, which can hide that in the temperature.", "The remaining notes are on the crystal's structure and ground state.", "The gap in r²SCAN+U may be too narrow, but a U on Mo or W can also open a gap in a crystal that is really a metal.", "r²SCAN+U can choose the wrong magnetic order, or give one to a crystal that really has none."], "caution": "Some of these results are doubtful; see the notes after them.", "structure": {"cell": {"a": 9.219}, "sites": [["Cs", "8c", 0.25, 0.25, 0.25], ["K", "4a", 0, 0, 0], ["Mo", "4b", 0.5, 0.5, 0.5], ["F", "24e", 0.2758, 0, 0]], "relaxed_in": "r²SCAN+U (U = 2.7 eV on Mo)", "starting_structure": "a calculated one from the Materials Project"}, "values": {"curie_temperature_K": null, "mean_field_temperature_K": null, "curie_weiss_temperature_K": -1.1, "model_keeps_the_order": false, "magnon_bandwidth_meV": null, "mean_spins_with_what_they_induce_μB": {"Mo": 3.0}, "chief_couplings": [{"pair": "Mo–Mo", "distance_Å": 6.52, "neighbours": 12, "J_meV": -0.02}, {"pair": "Mo–Mo", "distance_Å": 9.22, "neighbours": 6, "J_meV": 0.0}]}, "ground_state": {"method": "r²SCAN+U", "program": "dft", "energy_above_hull_meV_per_atom": 0, "magnetic_order": "ferromagnetic", "kind_of_order_is_decided_in_this_method": false}, "notes_on_the_results": {"notes": ["They are fitted to E = −Σ J e·e over pairs of unit vectors, so a positive J favours parallel spins. There are 2 couplings, out to 9.2 Å, which take in those of longer bonds. The fit misses the energies by 0.00 meV per spin, where those energies span 0.19 meV per spin. One of the orders lies 0.19 meV per spin below the calculated order.", "All of one atom's couplings add up to: Mo −0.29 meV.", "Cooled in UppASD, the model ends in another collinear order, 0.19 meV per spin below this order. In that state the Mo–Mo pairs at 6.52 Å that are parallel in this order have a mean cosine of −0.33, and the Mo–Mo pairs at 9.22 Å that are parallel in this order have a mean cosine of +0.33.", "In a classical Monte Carlo (UppASD) the cooled state orders at 0.13 K, against 0.35 K in mean field. Since that state isn't the collinear order that was calculated, neither of its temperatures is given as a value.", "The remaining notes are on the crystal's structure and ground state.", "The magnetic order is undecided, since the lowest states are too close to rank with confidence.", "The gap depends on the order: in r²SCAN+U and on the same k-points, another state, with opposed spins and no net moment, has a gap that is 0.09 eV wider."]}, "run_times": {"this_property": ["r²SCAN+U single point, 4 runs (20 atoms, 36 k-points, spin-polarised): 12 to 22 s each on 4 vCPUs (AMD EPYC), summing to 65 s.", "r²SCAN+U single point, 6 runs (40 atoms, spin-polarised): from 9 s (16 k-points) to 14 s (12 k-points) on 16 vCPUs (AMD EPYC), summing to 71 s.", "UppASD, classical Heisenberg Monte Carlo temperature scan with the model's ground state (1 spin and 9 couplings per cell, supercells of some thousands of spins): 20 s on 16 vCPUs (Intel Xeon).", "Together these used 29 vCPU-minutes."]}}